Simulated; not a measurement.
{"formula": "InAlP2Se8", "space_group": "P222", "property": "electric field gradients and quadrupole couplings", "method": {"name": "r²SCAN+rVV10", "program": "dft", "known_error": "In our tests on 74 crystals, 83 quadrupole couplings of various elements lay typically 10% from the measured ones, and within 25% four times in five, though small ones can be far off."}, "notes": ["The gradients are for atoms at rest. Vzz is the tensor's principal value of largest size. A coupling is the size of eQVzz/h, for the isotope's tabulated quadrupole moment Q (Stone, IAEA, INDC(NDS)-0833, 2021). A site's number counts its element's sites in the structure's order.", "Spin–orbit coupling is left out, which can move the gradients at and beside In. In our tests it moved some heavy elements' by next to nothing, and Bi's in Bi₂Se₃ by over half.", "The remaining notes are on the crystal's structure and ground state.", "The gap in r²SCAN+rVV10 is typically 20 to 30% too narrow, by our tests."], "structure": {"cell": {"a": 6.009, "b": 6.404, "c": 9.333}, "sites": [["In", "1a", 0, 0, 0], ["Al", "1g", 0, 0.5, 0.5], ["P", "1c", 0, 0.5, 0], ["P", "1h", 0.5, 0.5, 0.5], ["Se", "4u", 0.2202, 0.2906, 0.1293], ["Se", "4u", 0.2709, 0.2908, 0.6208]], "relaxed_in": "r²SCAN+rVV10", "starting_structure": "a calculated one, made by putting other elements into a structure from the Materials Project or the Crystallography Open Database and relaxing it with the learned potential PET-OMat"}, "values": {"sites": {"In": {"Vzz_1e21_V_per_m2": -7.15, "asymmetry": 0.54, "isotope": "115In", "quadrupole_coupling_size_MHz": 133, "highest_NQR_line_MHz": 21.7}, "Al": {"Vzz_1e21_V_per_m2": 1.11, "asymmetry": 0.66, "Vzz_axis": "along c", "isotope": "27Al", "quadrupole_coupling_size_MHz": 3.93, "highest_NQR_line_MHz": 1.1}, "P1": {"Vzz_1e21_V_per_m2": 0.154, "asymmetry": 0.63}, "P2": {"Vzz_1e21_V_per_m2": 0.52, "asymmetry": 0.75}, "Se1": {"Vzz_1e21_V_per_m2": 44.1, "asymmetry": 0.72}, "Se2": {"Vzz_1e21_V_per_m2": 44.9, "asymmetry": 0.54}}}, "ground_state": {"method": "r²SCAN+rVV10", "program": "dft", "energy_above_hull_meV_per_atom": 81, "magnetic_order": "none"}, "notes_on_the_results": {"notes": ["By Löwdin's projections, Al's p orbital along the axis of Vzz holds 0.55 electrons, and the two across it 0.55 each on average. These counts move charge from anions to cations, so they compare only between sites with like neighbours, and to about 0.03 electron. In our tests an imbalance of under 0.2 electron followed the gradient poorly."]}, "run_times": {"this_property": ["r²SCAN+rVV10 single point with electric field gradients (12 atoms, 96 k-points): 25 s on 4 vCPUs (AMD EPYC).", "r²SCAN+rVV10 single point (12 atoms, 96 k-points): 32 s on 4 vCPUs (AMD EPYC).", "Together these used 3.8 vCPU-minutes."]}}